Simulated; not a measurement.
{"formula": "YSc2AgN", "space_group": "P4/mmm", "property": "magnetic moments under pressure", "method": {"name": "r²SCAN, from cells of slightly less and more volume with the shape and atoms relaxed, at 0 K", "program": "dft", "known_error": "In our tests of r²SCAN on three strongly magnetic metals, the net moment's fall with pressure was within 12% of the measured one in two of them, but three times too small in YFe₂, and in 29 crystals whose d ln m/d ln V was 1 or more, another meta-GGA found no magnetic order in half, and typically differed by a factor of two in the rest."}, "caution": "The crystal's structure or ground state is in some doubt; see the notes after the results.", "values": {"log_moment_slope_with_log_volume": 0.22, "hydrostatic_bulk_modulus_GPa": 103}, "structure": {"cell": {"a": 4.41, "c": 4.836}, "sites": [["Y", "1a", 0, 0, 0], ["Sc", "2e", 0, 0.5, 0.5], ["Ag", "1c", 0.5, 0.5, 0], ["N", "1b", 0, 0, 0.5]], "relaxed_in": "r²SCAN", "starting_structure": "a calculated one from the Alexandria database"}, "ground_state": {"method": "r²SCAN", "program": "dft", "energy_above_hull_meV_per_atom": 70, "magnetic_order": "ferromagnetic"}, "notes_on_the_results": {"notes": ["With 2% less and more volume (steps of 0.02 in ln V), and the shape and atoms relaxed, in the same magnetic order, the pressure changes by +2.15 and −1.98 GPa, which is a bulk modulus of 103 GPa. Each 1% of volume changes a by 0.31% and c by 0.38%.", "The integral of the spin density's size, which is 0.22 μB per atom, changes by −0.57% when squeezed and by +0.32% when stretched, so d ln m/d ln V is 0.22. The net moment changes by −0.004 and +0.002 μB per formula unit.", "The remaining notes are on the crystal's structure and ground state.", "DFT often gives a metal weak moments that the real one lacks, so this one's may not be real."]}, "run_times": {"this_property": ["r²SCAN relaxation in a fixed cell, 5 runs (5 atoms, 896 k-points, spin-polarised, 1 step): 6 to 8 s each on 16 vCPUs (AMD EPYC), summing to 35 s."]}}